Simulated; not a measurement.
{"formula": "Cs2LaNpSe4", "space_group": "P-3m1", "property": "band gap", "method": {"name": "HSE06, without phonons or spin–orbit coupling", "program": "dft", "known_error": "We have no test on such magnets, and in our tests on four magnetic dioxides of actinides HSE06 missed the measured gap by 0.3 eV on average."}, "notes": ["The least direct gap is taken within one spin.", "HSE06 with spin–orbit coupling isn't set up here for magnets.", "Spin–orbit coupling, which is left out, splits a partly filled f shell, and may change this gap markedly.", "The remaining notes are on the crystal's structure and ground state.", "A partly filled 5f shell has several states in r²SCAN, and a calculation can end in one that is up to 0.1 eV per atom above the lowest, with another gap and another ranking of the magnetic orders.", "The ground state's moments on neptunium are the spins alone, without the orbital moments that spin–orbit coupling brings. The real moments on neptunium, and their order, may be quite different, or they may vanish.", "r²SCAN puts the filled 5f levels of neptunium too high and the empty ones too low, so the real gap may be much wider than r²SCAN's.", "r²SCAN+rVV10 can choose the wrong magnetic order, or give one to a crystal that really has none."], "caution": "Some of these results are doubtful; see the notes after them.", "structure": {"cell": {"a": 4.4, "c": 16.599}, "sites": [["Cs", "2d", "1/3", "2/3", 0.2524], ["La", "1a", 0, 0, 0], ["Np", "1b", 0, 0, 0.5], ["Se", "2d", "1/3", "2/3", 0.5934], ["Se", "2d", "1/3", "2/3", 0.9015]], "relaxed_in": "r²SCAN+rVV10", "starting_structure": "a calculated one from the Open Quantum Materials Database"}, "values": {"band_gap_eV": 1.32, "gap_type": "indirect", "valence_top_at": "Γ", "conduction_bottom_at": "M", "least_direct_gap_eV": 1.76, "least_direct_gap_at": "M", "band_gap_with_spin_orbit_eV": null}, "ground_state": {"method": "r²SCAN+rVV10", "program": "dft", "energy_above_hull_meV_per_atom": 1, "band_gap_eV": 0.56, "band_gap_with_spin_orbit_eV": 0.4, "magnetic_order": "ferromagnetic", "kind_of_order_is_decided_in_this_method": false}, "notes_on_the_results": {"notes": ["Both edges belong to the majority spin.", "HSE06's state is the lower of two that were found with the d or f orbitals filled differently, by 91 meV per atom.", "The remaining notes are on the crystal's structure and ground state.", "The magnetic order is undecided, since the lowest states are too close to rank with confidence."]}, "run_times": {"this_property": ["HSE06 single point with band energies, 2 runs (8 atoms, 36 k-points, bands at 2 k-points, spin-polarised): 2.1 to 2.2 min each on 16 vCPUs (Intel Xeon).", "PBEsol+U single point, 2 runs (8 atoms, 16 k-points, spin-polarised): 10 to 16 s each on 4 vCPUs (Intel Xeon).", "PBEsol+U search for the lowest filling of the orbitals (8 atoms, 16 k-points, spin-polarised, light settings): 34 s on 4 vCPUs (Intel Xeon).", "Together these used 74 vCPU-minutes."]}}